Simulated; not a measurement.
{"formula": "La7C3I10", "space_group": "P-1", "property": "orbital make-up of the electronic states", "method": {"name": "r²SCAN+rVV10, with Löwdin's projections of the states", "program": "our DFT code", "known_error": "In our tests on 61 crystals, our DFT code and VASP agreed within 0.05 eV on a centre and 1 point on a share nine times in ten, but another choice of orbitals often changes a share by 10 to 60% of itself, and typically moves a centre by 0.1 eV, or by 0.3 for an early metal's d and 0.7 for a metal's p."}, "notes": ["Our DFT code projects the states on free atoms' orbitals, made orthogonal by Löwdin's method, and our own script averages over energy, so counts and shares are approximate.", "A shell's centre is the mean energy of the middle 80% of its filled states, over all its element's atoms, and its marks are the means around their 10% and 90% points. Its count includes its share of the bonds, so a formally empty shell has one too.", "Energies are from the Fermi level, and states are counted down to −12 eV, or −17 for La 5d, C 2p and I 5p. A shell may have gaps between its marks, so its centre is a mean and needn't be a level. Weight in a distant band can pull a mark far out, and the centre too.", "Densities of states are of both spins, and are converged to about 5%, except beside narrow peaks and in dips. Those at the Fermi level are averaged over about 0.1 eV, so beside a steep edge they take in its tail.", "The rest of the states lies in shells that aren't named, such as most elements' outer s, or in no orbital, as between the atoms. Most metals' empty p shells aren't projected on, so their neighbours' counts and shares take in part of that weight.", "The d shell of La is wide enough to take in part of the neighbours' states, so its weight in the filled states and at the Fermi level can be too high.", "The f shell of La is empty in the free atom, so its count is mixed in from other states, and its weight in the filled states and at the Fermi level depends much on the projection.", "These states are calculated without spin–orbit coupling, which would split I 5p.", "The remaining notes are on the crystal's structure and ground state.", "Without a U, r²SCAN+rVV10 can turn an insulating oxide or halide with moments into a metal.", "r²SCAN+rVV10 can give a metal moments that are too large, or that the real one lacks, and can choose the wrong order."], "values": {"filled_shells": {"La 5d": {"electrons_per_atom": 2.0, "centre_eV": null, "lower_mark_eV": null, "upper_mark_eV": -0.5}, "La 4f": {"electrons_per_atom": 0.2, "centre_eV": -2.89, "lower_mark_eV": -5.2, "upper_mark_eV": -0.6}, "C 2p": {"electrons_per_atom": 3.0, "centre_eV": null, "lower_mark_eV": null, "upper_mark_eV": -1.3}, "I 5p": {"electrons_per_atom": 5.2, "centre_eV": -4.35, "lower_mark_eV": -5.4, "upper_mark_eV": -3.4}}, "states_at_the_fermi_level_per_eV_per_atom": 0.21, "mean_states_per_eV_per_atom_in_ranges_from_the_fermi_level": {"−1.5 to 0 eV": 0.18, "−0.3 to 0 eV": 0.17, "0 to 0.3 eV": 0.18, "0 to 1.5 eV": 1.29}, "shares_at_the_fermi_level_percent": {"La 5d": 77, "La 4f": 9, "I 5p": 9, "the rest": 5}, "states_at_the_fermi_level_per_eV_per_atom_of_its_element": {"La 5d": 0.45, "La 4f": 0.054, "C 2p": 0.006, "I 5p": 0.038}}, "structure": {"cell": {"a": 9.773, "b": 11.782, "c": 14.041, "alpha": 79.46, "beta": 71.25, "gamma": 65.85}, "sites": [["La", "2i", 0.038, 0.2927, 0.3097], ["La", "2i", 0.1202, 0.5753, 0.3606], ["La", "2i", 0.2448, 0.4515, 0.0789], ["La", "2i", 0.3292, 0.746, 0.1009], ["La", "2i", 0.3681, 0.2211, 0.4161], ["La", "2i", 0.4487, 0.6154, 0.8238], ["La", "2i", 0.4572, 0.0776, 0.1639], ["C", "2i", 0.2542, 0.3877, 0.2775], ["C", "2i", 0.3319, 0.2734, 0.2317], ["C", "2i", 0.4613, 0.5572, 0.0227], ["I", "2i", 0.0054, 0.2769, 0.8307], ["I", "2i", 0.0654, 0.149, 0.5237], ["I", "2i", 0.1047, 0.5787, 0.8784], ["I", "2i", 0.1446, 0.0215, 0.2246], ["I", "2i", 0.2102, 0.8949, 0.907], ["I", "2i", 0.221, 0.4524, 0.5702], ["I", "2i", 0.3093, 0.7497, 0.6225], ["I", "2i", 0.351, 0.1969, 0.957], ["I", "2i", 0.4324, 0.6336, 0.3057], ["I", "2i", 0.4538, 0.0707, 0.6372]], "relaxed_in": "r²SCAN+rVV10", "starting_structure": "a calculated one from the Materials Project"}, "ground_state": {"method": "r²SCAN+rVV10", "program": "our DFT code", "energy_above_hull_meV_per_atom": 0, "magnetic_order": "ferromagnetic", "kind_of_order_is_decided_in_this_method": false}, "notes_on_the_results": {"notes": ["Part of La 5d lies far down, among the s bands, which pull its lower mark down to −9.4 eV, and can pull its centre too, which comes out at −3.50 eV, so neither is given as a value.", "Part of C 2p lies far down, among the s bands, which pull its lower mark down to −8.5 eV, and can pull its centre too, which comes out at −3.94 eV, so neither is given as a value.", "Within 1.5 eV of the Fermi level the density of states, per eV and atom and averaged over about 0.1 eV, is highest (4.57) at +1.45 eV. Within 1.5 eV of the Fermi level it is lowest (0.060) at −0.85 eV."]}, "run_times": {"this_property": ["Our DFT code, r²SCAN+rVV10 single point with density of states (40 atoms, 48 k-points, 240-point k-mesh for the density of states, spin-polarised): 31 min on 16 vCPUs (AMD EPYC).", "Our DFT code, r²SCAN+rVV10 single point with density of states (40 atoms, 140 k-points, 240-point k-mesh for the density of states, spin-polarised): 40 min on 32 vCPUs (Intel Xeon).", "Together these used 30 vCPU-hours."]}}